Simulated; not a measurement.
{"formula": "Sn5Ge3Br16", "space_group": "Cm", "property": "electric field gradients and quadrupole couplings", "method": {"name": "r²SCAN+rVV10", "program": "dft", "known_error": "In our tests on 74 crystals, 83 quadrupole couplings of various elements lay typically 10% from the measured ones, and within 25% four times in five, though small ones can be far off."}, "notes": ["The gradients are for atoms at rest. Vzz is the tensor's principal value of largest size. A coupling is the size of eQVzz/h, for the isotope's tabulated quadrupole moment Q (Stone, IAEA, INDC(NDS)-0833, 2021). A site's number counts its element's sites in the structure's order.", "Spin–orbit coupling is left out, which can move the gradients at and beside Sn. In our tests it moved some heavy elements' by next to nothing, and Bi's in Bi₂Se₃ by over half.", "The remaining notes are on the crystal's structure and ground state.", "The gap of a halide in r²SCAN+rVV10 is typically 25 to 35% too narrow, by our tests."], "caution": "Some of these results are doubtful; see the notes after them.", "structure": {"cell": {"a": 14.457, "b": 8.259, "c": 13.524, "beta": 90.49}, "sites": [["Sn", "2a", 0, 0, 0], ["Sn", "2a", 0.1693, 0, 0.2471], ["Sn", "2a", 0.5104, 0, 0.7548], ["Sn", "4b", 0.4168, 0.2506, 0.4905], ["Ge", "2a", 0.6712, 0, 0.5097], ["Ge", "4b", 0.2598, 0.2369, 0.9847], ["Br", "2a", 0.003, 0, 0.348], ["Br", "2a", 0.1874, 0, 0.867], ["Br", "2a", 0.3435, 0, 0.094], ["Br", "2a", 0.3362, 0, 0.6098], ["Br", "2a", 0.4815, 0, 0.3651], ["Br", "2a", 0.667, 0, 0.8791], ["Br", "2a", 0.8093, 0, 0.6271], ["Br", "2a", 0.8392, 0, 0.1119], ["Br", "4b", 0.088, 0.2542, 0.6327], ["Br", "4b", 0.0906, 0.2448, 0.1254], ["Br", "4b", 0.2449, 0.2708, 0.3854], ["Br", "4b", 0.4001, 0.2643, 0.8661]], "relaxed_in": "r²SCAN+rVV10", "starting_structure": "a calculated one from the Alexandria database"}, "values": {"sites": {"Sn1": {"Vzz_1e21_V_per_m2": -4.4, "asymmetry": 0.62}, "Sn2": {"Vzz_1e21_V_per_m2": -5.13, "asymmetry": 0.02}, "Sn3": {"Vzz_1e21_V_per_m2": -2.25, "asymmetry": 0.26}, "Sn4": {"Vzz_1e21_V_per_m2": -2.67, "asymmetry": 0.55}, "Ge1": {"Vzz_1e21_V_per_m2": -4.86, "asymmetry": 0.2, "isotope": "73Ge", "quadrupole_coupling_size_MHz": 23.1, "highest_NQR_line_MHz": 3.83}, "Ge2": {"Vzz_1e21_V_per_m2": -2.13, "asymmetry": 0.74, "isotope": "73Ge", "quadrupole_coupling_size_MHz": 10.1, "highest_NQR_line_MHz": 1.61}, "Br1": {"Vzz_1e21_V_per_m2": 23.3, "asymmetry": 0.59, "Vzz_axis": "towards a neighbouring Sn", "isotope": "79Br", "quadrupole_coupling_size_MHz": 174, "highest_NQR_line_MHz": 91.9}, "Br2": {"Vzz_1e21_V_per_m2": -15.1, "asymmetry": 0.15, "Vzz_axis": "at 89° to its shortest bond (to Ge)", "isotope": "79Br", "quadrupole_coupling_size_MHz": 113, "highest_NQR_line_MHz": 56.6}, "Br3": {"Vzz_1e21_V_per_m2": -13.9, "asymmetry": 0.14, "Vzz_axis": "at 88° to its shortest bond (to Ge)", "isotope": "79Br", "quadrupole_coupling_size_MHz": 103, "highest_NQR_line_MHz": 51.9}, "Br4": {"Vzz_1e21_V_per_m2": -9.67, "asymmetry": 0.02, "Vzz_axis": "towards a neighbouring Sn", "isotope": "79Br", "quadrupole_coupling_size_MHz": 72.2, "highest_NQR_line_MHz": 36.1}, "Br5": {"Vzz_1e21_V_per_m2": -14.5, "asymmetry": 0.16, "Vzz_axis": "at 89° to its shortest bond (to Sn)", "isotope": "79Br", "quadrupole_coupling_size_MHz": 108, "highest_NQR_line_MHz": 54.3}, "Br6": {"Vzz_1e21_V_per_m2": -23.0, "asymmetry": 0.79, "Vzz_axis": "at 87° to its shortest bond (to Sn)", "isotope": "79Br", "quadrupole_coupling_size_MHz": 172, "highest_NQR_line_MHz": 94.5}, "Br7": {"Vzz_1e21_V_per_m2": 21.8, "asymmetry": 0.14, "Vzz_axis": "towards a neighbouring Ge", "isotope": "79Br", "quadrupole_coupling_size_MHz": 163, "highest_NQR_line_MHz": 81.6}, "Br8": {"Vzz_1e21_V_per_m2": 9.91, "asymmetry": 0.49, "Vzz_axis": "towards a neighbouring Sn", "isotope": "79Br", "quadrupole_coupling_size_MHz": 74.0, "highest_NQR_line_MHz": 38.4}, "Br9": {"Vzz_1e21_V_per_m2": -6.64, "asymmetry": 0.99, "isotope": "79Br", "quadrupole_coupling_size_MHz": 49.5, "highest_NQR_line_MHz": 28.6}, "Br10": {"Vzz_1e21_V_per_m2": -9.63, "asymmetry": 0.65, "Vzz_axis": "towards a neighbouring Ge", "isotope": "79Br", "quadrupole_coupling_size_MHz": 71.9, "highest_NQR_line_MHz": 38.4}, "Br11": {"Vzz_1e21_V_per_m2": -22.3, "asymmetry": 0.36, "Vzz_axis": "at 87° to its shortest bond (to Ge)", "isotope": "79Br", "quadrupole_coupling_size_MHz": 167, "highest_NQR_line_MHz": 85.0}, "Br12": {"Vzz_1e21_V_per_m2": 21.4, "asymmetry": 0.86, "Vzz_axis": "towards a neighbouring Ge", "isotope": "79Br", "quadrupole_coupling_size_MHz": 160, "highest_NQR_line_MHz": 89.2}}}, "ground_state": {"method": "r²SCAN+rVV10", "program": "dft", "energy_above_hull_meV_per_atom": 46, "magnetic_order": "none"}, "notes_on_the_results": {"notes": ["By Löwdin's projections, Br1's p orbital along the axis of Vzz holds 1.62 electrons, and the two across it 1.87 each on average; Br11's p orbital along the axis of Vzz holds 1.93 electrons, and the two across it 1.69 each on average; Br6's p orbital along the axis of Vzz holds 1.94 electrons, and the two across it 1.70 each on average. These counts move charge from anions to cations, so they compare only between sites with like neighbours, and to about 0.03 electron. In our tests such counts followed large changes of a gradient, but not always those of about 10%.", "Where the asymmetry is near 1, Vzz's sign and axis say little."]}, "run_times": {"this_property": ["r²SCAN+rVV10 single point with electric field gradients (24 atoms, 48 k-points): 75 s on 16 vCPUs (Intel Xeon).", "r²SCAN+rVV10 single point (24 atoms, 48 k-points): 77 s on 16 vCPUs (Intel Xeon).", "Together these used 41 vCPU-minutes."]}}